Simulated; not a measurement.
{"formula": "NaMnP", "space_group": "P4/nmm", "property": "band gap and magnetic moments under pressure", "method": {"name": "r²SCAN, from cells of slightly less and more volume with the shape and atoms relaxed, at 0 K", "program": "dft", "known_error": "In our tests of r²SCAN on nine mostly stiff crystals without moments, the gap's dE/d ln V was on average 1.0 eV from the measured one and its dE/dP 7 meV per GPa, though a soft crystal's error per GPa can be many times that, and those tests say nothing of a magnet's slopes."}, "notes": ["The remaining notes are on the crystal's structure and ground state.", "r²SCAN can choose the wrong magnetic order, or give one to a crystal that really has none."], "caution": "The crystal's structure or ground state is in some doubt; see the notes after the results.", "values": {"gap_slope_with_pressure_meV_per_GPa": -43.3, "gap_slope_with_log_volume_eV": 1.96, "least_direct_gap_slope_with_log_volume_eV": 1.54, "log_moment_slope_with_log_volume": 0.38, "hydrostatic_bulk_modulus_GPa": 45.3}, "structure": {"origin_choice": 2, "cell": {"a": 4.056, "c": 6.827}, "sites": [["Na", "2c", 0.25, 0.25, 0.3593], ["Mn", "2a", 0.75, 0.25, 0], ["P", "2c", 0.25, 0.25, 0.7962]], "relaxed_in": "r²SCAN", "starting_structure": "a calculated one from the Materials Project"}, "ground_state": {"method": "r²SCAN", "program": "dft", "energy_above_hull_meV_per_atom": 0, "band_gap_eV": 0.87, "magnetic_order": "antiferromagnetic"}, "notes_on_the_results": {"notes": ["With 2% less and more volume (steps of 0.02 in ln V), and the shape and atoms relaxed, in the same magnetic order, the pressure changes by +0.95 and −0.87 GPa, which is a bulk modulus of 45.3 GPa. Each 1% of volume changes a by 0.31% and c by 0.38%.", "The r²SCAN gap changes by −40 meV when squeezed and by +39 meV when stretched, so dE/d ln V is 1.96 eV and dE/dP is −43.3 meV per GPa.", "The least direct gap changes by −34 meV when squeezed and by +27 meV when stretched, so its dE/d ln V is 1.54 eV and its dE/dP is −34.0 meV per GPa.", "The integral of the spin density's size, which is 1.42 μB per atom, changes by −0.78% when squeezed and by +0.74% when stretched, so d ln m/d ln V is 0.38.", "The remaining notes are on the crystal's structure and ground state.", "Without a U, the gap in r²SCAN of a compound with moments on an open d shell can be several times too narrow."]}, "run_times": {"this_property": ["r²SCAN relaxation in a fixed cell, 5 runs (6 atoms, 384 k-points, spin-polarised): from 9 s (1 step) to 16 s (3 steps) on 16 vCPUs (AMD EPYC), summing to 62 s.", "r²SCAN single point with band energies, 3 runs (6 atoms, 384 k-points, bands at 42 k-points, spin-polarised): 20 to 21 s each on 4 vCPUs (AMD EPYC), summing to 61 s.", "Together these used 21 vCPU-minutes."]}}